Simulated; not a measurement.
{"formula": "Pd2ZrGa", "space_group": "Fm-3m", "property": "relaxed structure and ground state", "method": {"name": "PBE0", "program": "dft", "in_general": "The crystal is relaxed with density functional theory in a plane-wave PAW code, using PBE0, a hybrid functional with a quarter of exact exchange, with spin. DFT starts from a learned potential's guess (PET-MAD or PET-OMat) where that lies near the starting structure, and from the starting structure too where the guess goes far. A few collinear magnetic orders are tried wherever a moment survives, and the relaxation keeps the starting symmetry unless such an order lowers it. All this is at 0 K, for perfectly ordered crystals, without zero-point energy, spin–orbit coupling, a Hubbard U or long-range dispersion forces. Here r²SCAN relaxes each crystal first and searches its magnetic orders. PBE0 then relaxes it again on a coarser k-mesh, and its energy is corrected to the usual mesh by the change that r²SCAN shows between the two. In HSE06, where we tested it, that leaves an error of about 2 meV per atom in an insulator, and up to 20 in a metal. Where both functionals give a crystal no moments and a gap of over 0.15 eV, and r²SCAN shows that the coarser mesh displaces its structure, that is corrected in the same way."}, "notes": ["PBE0 began from r²SCAN's result, and ran on a coarser k-mesh. Its energy is corrected to the usual mesh by the change that r²SCAN shows between the two, which in a metal leaves it uncertain by 5 to 20 meV per atom."], "structure": {"cell": {"a": 6.409}, "sites": [["Pd", "8c", 0.25, 0.25, 0.25], ["Zr", "4a", 0, 0, 0], ["Ga", "4b", 0.5, 0.5, 0.5]], "relaxed_in": "PBE0", "starting_structure": "a calculated one from the Materials Cloud three-dimensional crystals database, as copied in the data set Massive Atomic Diversity", "before_relaxation": {"space_group": "Fm-3m", "cell": {"a": 6.366}, "sites": [["Pd", "8c", 0.25, 0.25, 0.25], ["Zr", "4a", 0, 0, 0], ["Ga", "4b", 0.5, 0.5, 0.5]]}}, "values": {"volume_Å3_per_atom": 16.45, "density_g_per_cm3": 9.43, "formation_energy_eV_per_atom": -0.884, "band_gap_eV": 0.0, "magnetic_order": "none"}, "notes_on_the_results": {"notes": ["Relaxed Pd₂ZrGa: space group Fm-3m, 4 atoms in the primitive cell, 16.45 Å³ per atom, 9.43 g/cm³", "Neighbours: Pd has 4 Zr at 2.78 Å, 4 Ga at 2.78 Å and 6 Pd at 3.20 Å. Zr has 8 Pd at 2.78 Å and 6 Ga at 3.20 Å. Ga has 8 Pd at 2.78 Å and 6 Zr at 3.20 Å.", "Formation energy: −0.884 eV per atom, from fcc Pd (space group Fm-3m, ferromagnetic in the lowest state that our search found in PBE0, unlike the real metal), hcp Zr (space group P6_3/mmc) and α-Ga (space group Cmce).", "Magnetism: no moments. No lower state with moments came from a search in r²SCAN, or from a start with high spins in PBE0.", "r²SCAN had relaxed the crystal to 16.47 Å³ per atom.", "Band gap (PBE0): none, so it is a metal."]}, "run_times": {"this_calculation": ["r²SCAN single point, 9 runs: from 3 s (4 atoms, 7×7×7 k-mesh) to 14 s (8 atoms, 256 k-points, spin-polarised, light settings) on 4 vCPUs (AMD EPYC), summing to 63 s.", "r²SCAN relaxation, 2 runs (4 atoms): 7 s (8×8×8 k-mesh, 5 steps) and 13 s (15×15×15 k-mesh, 4 steps) on 4 vCPUs (AMD EPYC).", "PBE0 single point, 3 runs (4 atoms, 7×7×7 k-mesh): from 16 s to 51 s (spin-polarised) on 16 vCPUs (AMD EPYC), summing to 1.8 min.", "PBE0 relaxation (4 atoms, 7×7×7 k-mesh, 4 steps): 74 s on 16 vCPUs (AMD EPYC).", "Together these used 53 vCPU-minutes."]}}